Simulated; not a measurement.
{"formula": "YInSe3", "space_group": "P3m1", "property": "lattice thermal conductivity", "of": {"temperature_K": 300}, "method": {"name": "the phonons' Boltzmann equation with three-phonon, four-phonon and isotope scattering, and wave-like tunnelling between branches, on forces from r²SCAN+rVV10", "program": "The DFT code, phono3py 4.13 and FourPhonon 1.3, with our own scripts for the force constants", "known_error": "In our test of r²SCAN+rVV10 near 300 K on 14 crystals of layers or chains, and none of molecules, it was typically a factor of 1.4 from the measured value, and mostly too high."}, "notes": ["The crystal is taken as perfectly ordered, and any mixing of its elements on one kind of site, as in a solid solution, would usually lower the conductivity, and greatly if their masses differ widely.", "The conductivity is a mean over directions, for the perfect lattice as it is at 0 K, whether or not that survives to this temperature.", "The force constants were fitted to the forces in 166 randomly displaced supercells, with Born charges found by perturbation theory with r²SCAN.", "Across weak bonds the value is the least sure: in three layered crystals, other random supercells moved it by 11 to 24%, and the ratio of the best direction to the worst by up to 37%.", "The strongest bonds set the cubic forces' share, which says little of a loosely held atom.", "The carriers' medians are weighted by the heat that each mode carries, and that of the free path needn't be the product of the other two. These medians follow whichever modes still carry the heat, so more scattering can raise them.", "The carriers' speed along a direction is only its part that way, and the figures that name no direction are of the mean.", "Branches are counted from the lowest at each wavevector.", "The phonons' mesh has 2,527 wavevectors, and a listed mode's share of the heat is that of all its equivalent wavevectors together. The modes nearest Γ also stand for the longer waves that the mesh misses, so their shares, and those of the lowest frequencies, depend on the mesh.", "Tunnelling between branches is in the conductivity, and is left out of the shares of the heat and of the medians.", "The grains' walls are taken to scatter every phonon. The values by axis within one grain include tunnelling.", "An element's sites are numbered in the order in which the structure lists them.", "Wavevectors q are in the reciprocal axes of the conventional cell."], "caution": "The crystal's structure or ground state is in some doubt; see the notes after the results.", "structure": {"cell": {"a": 4.145, "c": 9.659}, "sites": [["Y", "1a", 0, 0, 0], ["In", "1b", "1/3", "2/3", 0.4369], ["Se", "1a", 0, 0, 0.5527], ["Se", "1b", "1/3", "2/3", 0.1744], ["Se", "1c", "2/3", "1/3", 0.8544]], "relaxed_in": "r²SCAN+rVV10", "starting_structure": "a calculated one from the Alexandria database"}, "values": {"conductivity_W_per_m_K": 5.7, "conductivity_by_axis_W_per_m_K": {"a": 8.0, "b": 8.0, "c": 1.3}, "isotopically_pure_conductivity_W_per_m_K": 5.8, "conductivity_in_100_nm_grains_W_per_m_K": 3.7, "conductivity_by_axis_within_one_100_nm_grain_W_per_m_K": {"a": 5.2, "b": 5.2, "c": 0.7}, "frequency_below_which_heat_is_carried_in_100_nm_grains_cm-1": {"50%": 50, "90%": 83}, "percent_of_heat_by_the_lowest_three_branches_in_100_nm_grains": 61, "lattice_thermal_diffusivity_mm2_per_s": 4.2, "isochoric_heat_capacity_MJ_per_m3_K": 1.38, "heat_carriers": {"median_free_path_nm": 41, "median_speed_km_per_s": 1.7, "median_lifetime_ps": 22, "percent_of_heat_capacity_that_carries_half_the_heat": 3.2}, "heat_carriers_along_the_best_direction": {"median_speed_km_per_s": 1.5, "median_lifetime_ps": 21, "percent_of_heat_capacity_that_carries_half_the_heat": 2.2}, "heat_carriers_along_the_worst_direction": {"median_speed_km_per_s": 1.1, "median_lifetime_ps": 47, "percent_of_heat_capacity_that_carries_half_the_heat": 0.26}, "frequency_below_which_heat_is_carried_cm-1": {"50%": 44, "90%": 77}, "percent_of_heat_by_frequency_cm-1": {"0 to 20": 16, "20 to 40": 28, "40 to 60": 31, "60 to 80": 16, "80 to 100": 3, "100 to 120": 1, "over 120": 4}, "percent_of_heat_by_branch": {"1": 18, "2": 29, "3": 19, "4": 18, "5": 11, "6": 1, "7 to 15": 4}, "modes_that_carry_the_most_heat": [{"branch": 3, "at": "q = (1/19, 0, 0)", "equivalent_wavevectors": 6, "frequency_cm-1": 19, "speed_km_per_s": 3.9, "lifetime_ps": 110, "percent_of_heat": 4.1}, {"branch": 2, "at": "q = (1/19, 0, 0)", "equivalent_wavevectors": 6, "frequency_cm-1": 10, "speed_km_per_s": 2.2, "lifetime_ps": 210, "percent_of_heat": 2.4}, {"branch": 3, "at": "q = (1/19, 0, 1/7)", "equivalent_wavevectors": 6, "frequency_cm-1": 24, "speed_km_per_s": 3.5, "lifetime_ps": 70, "percent_of_heat": 1.9}, {"branch": 3, "at": "q = (0, 1/19, 1/7)", "equivalent_wavevectors": 6, "frequency_cm-1": 21, "speed_km_per_s": 3.2, "lifetime_ps": 58, "percent_of_heat": 1.2}, {"branch": 2, "at": "q = (0, 1/19, 1/7)", "equivalent_wavevectors": 6, "frequency_cm-1": 15, "speed_km_per_s": 2.1, "lifetime_ps": 110, "percent_of_heat": 1.0}, {"branch": 2, "at": "q = (1/19, 1/19, 1/7)", "equivalent_wavevectors": 12, "frequency_cm-1": 20, "speed_km_per_s": 2.4, "lifetime_ps": 53, "percent_of_heat": 1.0}, {"branch": 4, "at": "q = (2/19, 0, 0)", "equivalent_wavevectors": 6, "frequency_cm-1": 38, "speed_km_per_s": 3.6, "lifetime_ps": 45, "percent_of_heat": 1.0}, {"branch": 4, "at": "q = (1/19, 1/19, 1/7)", "equivalent_wavevectors": 12, "frequency_cm-1": 35, "speed_km_per_s": 2.8, "lifetime_ps": 34, "percent_of_heat": 0.9}], "heat_capacity_weighted_anharmonic_linewidth_percent_of_frequency": 1.3, "cubic_forces_at_classical_thermal_displacements_percent_of_harmonic": 20, "four_phonon_percent_of_heat_carrying_phonons_scattering": 10, "tunnelling_percent_of_conductivity": 1}, "ground_state": {"method": "r²SCAN+rVV10", "program": "dft", "energy_above_hull_meV_per_atom": 29, "magnetic_order": "none"}, "notes_on_the_results": {"notes": ["The conductivity would be 13% higher without four-phonon scattering, and 12% lower in the relaxation-time approximation.", "Our own correction for the longest sound waves, which phono3py's mesh samples poorly, gives 6% of the conductivity.", "By the fitted force constants, the lowest optical mode at Γ is 29 cm⁻¹, moving the atoms mostly perpendicular to c, with 47% of its kinetic energy on Se (20% on Se1 and 15% on Se2), 36% on In and 17% on Y; and the lowest mode of the waves that double the cell, at A, is 20 cm⁻¹, moving the atoms mostly perpendicular to c, with 49% of its kinetic energy on Se (21% on Se1 and 15% on Se2), 35% on In and 16% on Y. Under 40 cm⁻¹ the fit can be off by tens of cm⁻¹, and can hide a weak instability. A mode can be low because its atoms are heavy, so these shares needn't show which atom is held most loosely.", "A separate calculation of its harmonic spectrum, by frozen waves, found no imaginary mode at its own wavevectors.", "The remaining notes are on the crystal's structure and ground state.", "At its size, the gap in r²SCAN+rVV10 is typically 20 to 40% too narrow, by our tests, and can be under half the real one."]}, "run_times": {"this_property": ["Drawing of randomly displaced supercells: 1 s on 4 vCPUs (AMD EPYC).", "r²SCAN+rVV10 single point, 84 runs: from 6 s (30 atoms, 8 k-points) to 70 s (30 atoms, 36 k-points) on 16 vCPUs, summing to 21 min.", "r²SCAN+rVV10 single point, 86 runs: from 20 s (20 atoms, 2×2×2 k-mesh) to 60 s (25 atoms, 8 k-points) on 4 vCPUs (Intel Xeon), summing to 53 min.", "r²SCAN DFPT permittivity and Born charges with their ground state (5 atoms, 243 k-points, 576-point k-mesh for the density and further k-points of its own for the field's response): 42 s on 16 vCPUs (AMD EPYC).", "phono3py and FourPhonon, phonon Boltzmann transport with three-phonon scattering and randomly sampled four-phonon processes, after a fit of force constants to given forces (5 atoms, 2,527 three-phonon q-points): 2.3 min on 16 vCPUs (Intel Xeon).", "Together these used 9.9 vCPU-hours."]}}